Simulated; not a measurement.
{"formula": "Y3AuN", "space_group": "Pm-3m", "property": "electric field gradients and quadrupole couplings", "method": {"name": "r²SCAN", "program": "dft", "known_error": "In our tests on 74 crystals, none a known magnet or with a U, 83 quadrupole couplings lay typically 10% from the measured ones, but small ones can be far off, and in four salts with nearly degenerate d orbitals Fe's Mössbauer splittings were mostly 1.6 to 3 times too large."}, "notes": ["The gradients are for atoms at rest. Vzz is the tensor's principal value of largest size.", "Spin–orbit coupling is left out, which can move the gradients at and beside Au. In our tests it moved some heavy elements' by next to nothing, and Bi's in Bi₂Se₃ by over half.", "The gradients are those of the magnetic state, whose order, uneven filling of the orbitals or slight distortion can give a site a gradient or an asymmetry that the structure's symmetry forbids. Where it makes a site's atoms differ, the largest is given."], "caution": "The crystal's structure or ground state is in some doubt; see the notes after the results.", "structure": {"cell": {"a": 4.743}, "sites": [["Y", "3c", 0, 0.5, 0.5], ["Au", "1a", 0, 0, 0], ["N", "1b", 0.5, 0.5, 0.5]], "relaxed_in": "r²SCAN", "starting_structure": "a calculated one from the Alexandria database"}, "values": {"sites": {"Y": {"Vzz_1e21_V_per_m2": -15.8, "asymmetry": 0.0, "Vzz_axis": "along ⟨100⟩ (towards a neighbouring N)"}, "Au": {"Vzz_1e21_V_per_m2": 0.0}, "N": {"Vzz_1e21_V_per_m2": 0.0}}}, "ground_state": {"method": "r²SCAN", "program": "dft", "energy_above_hull_meV_per_atom": 105, "magnetic_order": "ferromagnetic", "kind_of_order_is_decided_in_this_method": false}, "notes_on_the_results": {"notes": ["Among the atoms of Y, Vzz lies along 3 different directions.", "The remaining notes are on the crystal's structure and ground state.", "The magnetic order is undecided, since the lowest states are too close to rank with confidence. DFT often gives a metal weak moments that the real one lacks, so this one's may not be real."]}, "run_times": {"this_property": ["r²SCAN single point with electric field gradients, 2 runs (5 atoms, spin-polarised): 54 s (2,048 k-points) and 82 s (3,456 k-points) on 4 vCPUs (Intel Xeon)."]}}